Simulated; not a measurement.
{"formula": "La4SiPS2", "space_group": "P2/m", "property": "orbital make-up of the electronic states", "method": {"name": "r²SCAN+rVV10, with Löwdin's projections of the states", "program": "our DFT code", "known_error": "In our tests on 61 crystals, our DFT code and VASP agreed within 0.05 eV on a centre and 1 point on a share nine times in ten, but another choice of orbitals often changes a share by 10 to 60% of itself, and typically moves a centre by 0.1 eV, or by 0.3 for an early metal's d and 0.7 for a metal's p."}, "notes": ["Our DFT code projects the states on free atoms' orbitals, made orthogonal by Löwdin's method, and our own script averages over energy, so counts and shares are approximate.", "A shell's centre is the mean energy of the middle 80% of its filled states, over all its element's atoms, and its marks are the means around their 10% and 90% points. Its count includes its share of the bonds, so a formally empty shell has one too.", "Energies are from the Fermi level, and states are counted down to −12 eV, or −17 for La 5d, Si 3p, P 3p and S 3p. A shell may have gaps between its marks, so its centre is a mean and needn't be a level. Weight in a distant band can pull a mark far out, and the centre too.", "Densities of states are of both spins, and are converged to about 5%, except beside narrow peaks and in dips. Those at the Fermi level are averaged over about 0.1 eV, so beside a steep edge they take in its tail.", "The rest of the states lies in shells that aren't named, such as most elements' outer s, or in no orbital, as between the atoms. Most metals' empty p shells aren't projected on, so their neighbours' counts and shares take in part of that weight.", "The d shell of La is wide enough to take in part of the neighbours' states, so its weight in the filled states and at the Fermi level can be too high.", "The f shell of La is empty in the free atom, so its count is mixed in from other states, and its weight in the filled states and at the Fermi level depends much on the projection."], "values": {"filled_shells": {"La 5d": {"electrons_per_atom": 2.0, "centre_eV": null, "lower_mark_eV": null, "upper_mark_eV": -0.7}, "La 4f": {"electrons_per_atom": 0.2, "centre_eV": -2.14, "lower_mark_eV": -4.6, "upper_mark_eV": -0.4}, "Si 3p": {"electrons_per_atom": 3.0, "centre_eV": -1.2, "lower_mark_eV": -1.9, "upper_mark_eV": -0.8}, "P 3p": {"electrons_per_atom": 3.8, "centre_eV": -2.39, "lower_mark_eV": -3.0, "upper_mark_eV": -2.0}, "S 3p": {"electrons_per_atom": 4.6, "centre_eV": -4.15, "lower_mark_eV": -4.6, "upper_mark_eV": -3.4}}, "states_at_the_fermi_level_per_eV_per_atom": 0.27, "mean_states_per_eV_per_atom_in_ranges_from_the_fermi_level": {"−1.5 to 0 eV": 0.56, "−0.3 to 0 eV": 0.24, "0 to 0.3 eV": 0.35, "0 to 1.5 eV": 0.57}, "shares_at_the_fermi_level_percent": {"La 5d": 71, "La 4f": 11, "Si 3p": 8, "S 3p": 4, "P 3p": 3, "the rest": 4}, "states_at_the_fermi_level_per_eV_per_atom_of_its_element": {"La 5d": 0.38, "La 4f": 0.056, "Si 3p": 0.16, "P 3p": 0.054, "S 3p": 0.045}}, "structure": {"cell": {"a": 7.355, "b": 4.266, "c": 7.387, "beta": 109.62}, "sites": [["La", "2m", 0.2445, 0, 0.7478], ["La", "2n", 0.2479, 0.5, 0.2505], ["Si", "1a", 0, 0, 0], ["P", "1f", 0, 0.5, 0.5], ["S", "1e", 0.5, 0.5, 0], ["S", "1g", 0.5, 0, 0.5]], "relaxed_in": "r²SCAN+rVV10", "starting_structure": "a calculated one from the Alexandria database"}, "ground_state": {"method": "r²SCAN+rVV10", "program": "our DFT code", "energy_above_hull_meV_per_atom": 24, "magnetic_order": "none"}, "notes_on_the_results": {"notes": ["Part of La 5d lies far down, among the s bands, which pull its lower mark down to −8.0 eV, and can pull its centre too, which comes out at −2.78 eV, so neither is given as a value.", "Within 1.5 eV of the Fermi level the density of states, per eV and atom and averaged over about 0.1 eV, is highest (1.45) at −1.25 eV. It stays above half of that from −1.43 to −0.98 eV. Within 1.5 eV of the Fermi level it is lowest (0.11) at −0.55 eV."]}, "run_times": {"this_property": ["Our DFT code, r²SCAN+rVV10 single point with density of states (8 atoms, 200 k-points, 1,600-point k-mesh for the density of states): 36 s on 16 vCPUs (AMD EPYC)."]}}